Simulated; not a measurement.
{"formula": "Co2NbS3", "space_group": "P2_1/m", "property": "magnetic moments under pressure", "method": {"name": "r²SCAN+rVV10, from cells of slightly less and more volume with the shape and atoms relaxed, at 0 K", "program": "dft", "known_error": "In our tests of r²SCAN on three strongly magnetic metals, the net moment's fall with pressure was within 12% of the measured one in two of them, but three times too small in YFe₂, and in 29 crystals whose d ln m/d ln V was 1 or more, another meta-GGA found no magnetic order in half, and typically differed by a factor of two in the rest."}, "notes": ["Its molecules, chains or layers are only weakly bound to one another, so the modulus, and any slope per GPa, is rough.", "The remaining notes are on the crystal's structure and ground state.", "r²SCAN+rVV10 can give a metal moments that are too large, or that the real one lacks, and can choose the wrong order.", "r²SCAN puts the magnetic metals Cr, Fe and Co too low in energy beside many of their compounds, so this crystal's energy above the hull may be too high."], "caution": "The crystal's structure or ground state is in some doubt; see the notes after the results.", "values": {"log_moment_slope_with_log_volume": 0.39, "hydrostatic_bulk_modulus_GPa": 34.6}, "structure": {"cell": {"a": 6.58, "b": 3.509, "c": 9.252, "beta": 99.36}, "sites": [["Co", "2e", 0.0575, 0.25, 0.4253], ["Co", "2e", 0.6239, 0.25, 0.0806], ["Nb", "2e", 0.2107, 0.25, 0.702], ["S", "2e", 0.5539, 0.25, 0.8317], ["S", "2e", 0.7364, 0.25, 0.4945], ["S", "2e", 0.9654, 0.25, 0.1733]], "relaxed_in": "r²SCAN+rVV10", "starting_structure": "a guess, made by putting other elements into a known structure and scaling its cell"}, "ground_state": {"method": "r²SCAN+rVV10", "program": "dft", "energy_above_hull_meV_per_atom": 181, "magnetic_order": "antiferromagnetic"}, "notes_on_the_results": {"notes": ["With 2% less and more volume (steps of 0.02 in ln V), and the shape and atoms relaxed, in the same magnetic order, the pressure changes by +0.77 and −0.62 GPa, which is a bulk modulus of 34.6 GPa. Each 1% of volume changes a by 0.60%, b by 0.13% and c by 0.37%, and the angles too.", "The integral of the spin density's size, which is 0.63 μB per atom, changes by −0.83% when squeezed and by +0.74% when stretched, so d ln m/d ln V is 0.39.", "The remaining notes are on the crystal's structure and ground state.", "The ground state's bands, in r²SCAN+rVV10, touch or overlap only slightly, and that functional can close a real gap."]}, "run_times": {"this_property": ["r²SCAN+rVV10 relaxation in a fixed cell, 9 runs (24 atoms, 216 k-points, spin-polarised): from 85 s (2 steps) to 4.5 min (5 steps) on 16 vCPUs (Intel Xeon), summing to 18 min."]}}